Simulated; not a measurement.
{"formula": "TlBiSeS", "space_group": "R3m", "property": "band gap", "method": {"name": "HSE06, without phonons or spin–orbit coupling, but for the values that name the coupling", "program": "dft", "known_error": "In our tests on 56 compounds of Tl, Pb or Bi, HSE06 without spin–orbit coupling missed the measured gap by 0.5 eV on average, and was usually too wide."}, "notes": ["The change that spin–orbit coupling makes to the gap is from HSE06 made self-consistent with it.", "The gap with the coupling is the one to compare with measurement.", "In our tests on 16 gaps under 4 eV, HSE06 with the coupling was 0.2 eV narrower than measured on average, and it can be 1 eV narrower in an ionic crystal."], "caution": "Some of these results are doubtful; see the notes after them.", "structure": {"cell": {"a": 4.171, "c": 22.383}, "sites": [["Tl", "3a", 0, 0, 0], ["Bi", "3a", 0, 0, 0.4926], ["Se", "3a", 0, 0, 0.2341], ["S", "3a", 0, 0, 0.7569]], "relaxed_in": "r²SCAN+rVV10", "starting_structure": "a calculated one from the Open Quantum Materials Database"}, "values": {"band_gap_eV": 0.67, "gap_type": "direct", "valence_top_at": "Γ", "conduction_bottom_at": "Γ", "least_direct_gap_eV": 0.67, "band_gap_with_spin_orbit_eV": 0.09, "least_direct_gap_with_spin_orbit_eV": 0.09}, "measured": ["Measured on TlBiSSe (trigonal layered, hexagonal setting, S/Se disordered, R-3m): band gap 0.03 eV (2 K, infrared magneto-transmission)."], "ground_state": {"method": "r²SCAN+rVV10", "program": "dft", "energy_above_hull_meV_per_atom": 3, "band_gap_eV": 0.49, "band_gap_with_spin_orbit_eV": 0.0, "magnetic_order": "none"}, "notes_on_the_results": {"notes": ["In so narrow a gap the coupling may have inverted the bands, which this calculation doesn't check."]}, "run_times": {"this_property": ["HSE06 single point with band energies (4 atoms, 196 k-points, bands at 1 k-point): 19 s on 16 vCPUs (AMD EPYC).", "HSE06+SOC single point with band energies, 4 runs (4 atoms, 196 k-points): from 2.2 min (bands at 1 k-point) to 6.2 min (bands at 15 k-points) on 16 vCPUs (AMD EPYC), summing to 17 min.", "Together these used 4.7 vCPU-hours."]}}